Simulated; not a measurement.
{"formula": "Sc2Si2O7", "space_group": "Fd-3m", "property": "point defect", "of": {"defect": "Zr on Sc's site"}, "method": {"name": "HSE06 supercell at one k-point, with the atoms held where r²SCAN left them after a search in PBEsol, and corrected for its size", "program": "VASP 6.6.1, with our DFT code for the band gap and the permittivities, and pydefect 0.10.1 for the correction", "known_error": "Twenty donors' levels were 0.13 eV from measured ones on average, but the eight deeper than 0.1 eV were 0.3 off and the worst 1.2."}, "notes": ["Charges from +1 to −1 were calculated, in a supercell of 88 atoms whose images lie 9.3 Å apart. There, at one mean-value k-point, away from Γ, VASP relaxed eleven defect structures with PBEsol, and then, with r²SCAN, the best at each charge that the defect held. A relaxation stops, often at its first step in the second functional, once it is predicted to gain under 4 meV more in the first or 8 meV in the second, and that gain is counted. One that runs out of steps may have up to 50 meV left. The size correction (after Kumagai and Oba) uses a static permittivity of 23.", "Where Zr has a partly filled d or f shell, its levels are less sure, since its structures and spins come from semilocal functionals, and a hybrid too can misplace such a shell.", "Each charge's spin was chosen at a k-point that splits degenerate levels, and in PBEsol unless another came close there, so a higher one may be the true one. Only the nearest neighbours are listed, so longer bonds may be left out.", "The remaining notes are on the crystal's structure and ground state.", "The measured crystal that matches it was made under high pressure, and may be only metastable at normal pressure.", "A real form can lie above another if it is made at high pressure or temperature. DFT can also misrank two forms, as r²SCAN puts rutile above anatase, and hcp Co above bcc.", "The gap in r²SCAN is typically 20 to 30% too narrow, by our tests."], "caution": "Some of these results are doubtful; see the notes after them.", "structure": {"origin_choice": 2, "cell": {"a": 9.286}, "sites": [["Sc", "16c", 0, 0, 0], ["Si", "16d", 0.5, 0.5, 0.5], ["O", "8a", 0.125, 0.125, 0.125], ["O", "48f", 0.4261, 0.125, 0.125]], "relaxed_in": "r²SCAN", "starting_structure": "a measured one from the Crystallography Open Database"}, "values": {"host_band_gap_eV": 5.67, "stable_charges": [1, 0, -1], "transition_levels": [{"charges": "+1/0", "above_valence_band_eV": 4.73, "below_conduction_band_eV": 0.94}, {"charges": "0/-1", "above_valence_band_eV": 5.07, "below_conduction_band_eV": 0.61}]}, "ground_state": {"method": "r²SCAN", "program": "our DFT code", "energy_above_hull_meV_per_atom": 68, "magnetic_order": "none"}, "notes_on_the_results": {"notes": ["VASP then ran HSE06 on three of the defect's structures and on the perfect cell, with the atoms held. Those are the states that were stable in r²SCAN or might become so, with any other spin that lay lowest in PBEsol but that neither of the two could hold, and the hybrid hasn't tested any other charge. The valence-band top is the perfect cell's highest level, moved by r²SCAN's step from its k-point to the true top, and the gap of 5.7 eV is HSE06's by our DFT code.", "As the Fermi level rises through the gap, the defect's charge goes from +1 to 0, then −1. (+1/0) lies 4.73 eV above the valence-band top and 0.94 eV below the conduction-band bottom. (0/−1) lies 5.07 eV above the valence-band top and 0.61 eV below the conduction-band bottom.", "Counting from the valence-band top, the study from r²SCAN's energies, in the same gap, has (+1/0) at 4.66 eV; (0/−1) at 4.88 eV.", "At a charge of +1, it has 8 O at 2.03 to 2.30 Å, where Sc had 8 O at 2.01 to 2.32 Å. At a charge of 0, with one unpaired electron and 73% of the atoms' spin on one Zr, it has 8 O at 2.09 to 2.33 Å, where Sc had 8 O at 2.01 to 2.32 Å. At a charge of −1, with two unpaired electrons and 63% of the atoms' spin on one Zr, it has 8 O at 2.17 to 2.35 Å, where Sc had 8 O at 2.01 to 2.32 Å.", "HSE06 often makes so wide a gap too narrow, by a few tenths of an eV or, in the widest, by over 2 eV, so levels may lie further from one edge or both than is given, and one just inside the true gap may be missed.", "The remaining notes are on the crystal's structure and ground state.", "The crystal lies 68 meV per atom above another structure of this formula, a measured one (COD 1528085) in space group C2/m."]}, "run_times": {"this_property": ["Our DFT code, r²SCAN single point (22 atoms, 4×4×4 k-mesh): 7 s on 4 vCPUs (AMD EPYC).", "Our DFT code, HSE06 single point with band energies (22 atoms, 3×3×3 k-mesh, bands at 3 k-points): 28 s on 16 vCPUs (AMD EPYC).", "Our DFT code, r²SCAN single point with band energies (22 atoms, 5×5×5 k-mesh, bands at 4 k-points): 4 s on 4 vCPUs (Intel Xeon 6975P-C).", "Our DFT code, r²SCAN DFPT Γ-point phonons, permittivity and Born charges with their ground state (22 atoms, 4×4×4 k-mesh, further k-points of its own for the field's response): 33 s on 16 vCPUs (AMD EPYC).", "pydefect, finite-size charge corrections, 13 runs: 2 to 3 s each on 4 vCPUs (AMD EPYC), summing to 27 s.", "Its runs, timed or not, include those on the perfect crystal, and the semilocal search for the defect's structures."]}}